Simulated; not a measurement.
{"formula": "K3Ta2AsS11", "space_group": "Cc", "property": "relaxed structure and ground state", "method": {"name": "rVV10", "program": "VASP 6.6.1", "in_general": "The crystal is relaxed with density functional theory in VASP, a plane-wave PAW code, using rVV10, a nonlocal van der Waals functional, with spin. DFT starts from a learned potential's guess (PET-MAD or PET-OMat) where that lies near the starting structure, and from the starting structure too where the guess goes far. A few collinear magnetic orders are tried wherever a moment survives, and the relaxation keeps the starting symmetry unless such an order lowers it. All this is at 0 K, for perfectly ordered crystals, without zero-point energy, spin–orbit coupling or a Hubbard U. VASP gives the energies, forces and stresses, and our own optimiser moves the atoms and the cell, with the stress corrected for the finite cutoff."}, "values": {"volume_Å3_per_atom": 24.74, "density_g_per_cm3": 3.58, "formation_energy_eV_per_atom": -0.889, "band_gap_eV": 1.75, "least_direct_gap_eV": 1.81, "magnetic_order": "none"}, "structure": {"cell": {"a": 14.481, "b": 12.433, "c": 9.507, "beta": 100.62}, "sites": [["K", "4a", 0, 0.0672, 0], ["K", "4a", 0.125, 0.4146, 0.7564], ["K", "4a", 0.2424, 0.0758, 0.6652], ["Ta", "4a", 0.1999, 0.2295, 0.2787], ["Ta", "4a", 0.3884, 0.2903, 0.0921], ["As", "4a", 0.463, 0.1457, 0.8228], ["S", "4a", 0.0387, 0.1693, 0.683], ["S", "4a", 0.0947, 0.3072, 0.0665], ["S", "4a", 0.1196, 0.3532, 0.4279], ["S", "4a", 0.129, 0.0779, 0.3333], ["S", "4a", 0.2015, 0.2036, 0.0179], ["S", "4a", 0.3028, 0.4622, 0.0339], ["S", "4a", 0.3097, 0.4099, 0.245], ["S", "4a", 0.3357, 0.2465, 0.4829], ["S", "4a", 0.3676, 0.1595, 0.307], ["S", "4a", 0.3976, 0.3124, 0.8323], ["S", "4a", 0.4014, 0.0921, 0.0219]], "relaxed_in": "rVV10", "starting_structure": "a measured one from the Crystallography Open Database", "before_relaxation": {"space_group": "Cc", "cell": {"a": 14.257, "b": 12.415, "c": 9.451, "beta": 100.12}, "sites": [["K", "4a", 0, 0.0671, 0], ["K", "4a", 0.1236, 0.4172, 0.7559], ["K", "4a", 0.2477, 0.0752, 0.6657], ["Ta", "4a", 0.2015, 0.2287, 0.2781], ["Ta", "4a", 0.3895, 0.2894, 0.094], ["As", "4a", 0.4659, 0.1484, 0.8279], ["S", "4a", 0.0386, 0.1686, 0.6828], ["S", "4a", 0.0967, 0.3052, 0.0686], ["S", "4a", 0.1202, 0.3489, 0.4289], ["S", "4a", 0.1321, 0.0787, 0.3321], ["S", "4a", 0.2045, 0.2043, 0.0201], ["S", "4a", 0.3028, 0.4581, 0.035], ["S", "4a", 0.3089, 0.4073, 0.2439], ["S", "4a", 0.336, 0.2475, 0.4804], ["S", "4a", 0.3691, 0.1612, 0.3073], ["S", "4a", 0.3999, 0.3108, 0.8359], ["S", "4a", 0.4057, 0.0947, 0.0237]]}}, "measured": ["Measured at 100 K: a = 14.257 Å, b = 12.415 Å, c = 9.451 Å and β = 100.12° (Bera et al., Journal of the American Chemical Society, 2008; COD 4101693). The relaxed volume is 2.2% larger. In the measured cell, the relaxed fractional coordinates put every atom within 0.06 Å of its measured place."], "notes_on_the_results": {"notes": ["Relaxed K₃Ta₂AsS₁₁: space group Cc, 34 atoms in the primitive cell, 24.74 Å³ per atom, 3.58 g/cm³", "Neighbours: K1 has 10 S at 3.21 to 3.73 Å [1 more S at 4.02 Å]. K2 has 11 S at 3.20 to 3.95 Å and 1 As at 3.83 Å [1 more S at 4.08 Å]. K3 has 10 S at 3.14 to 3.86 Å and 1 As at 3.38 Å [2 more S at 4.27 to 4.32 Å]. Ta1 has 7 S at 2.25 to 2.80 Å [distorted TaS₇ pentagonal bipyramid]. Ta2 has 7 S at 2.24 to 2.88 Å [distorted TaS₇ pentagonal bipyramid]. As has 3 S (1 at 2.29, 1 at 2.30 and 1 at 2.33 Å) and 2 K at 3.38 and 3.83 Å. S1 and S4 have 1 Ta at 2.24 to 2.25 Å and 4 K at 3.14 to 3.41 Å. S2 has 1 S at 2.13 Å, 1 Ta at 2.49 Å (S–S–Ta 65°) and 3 K (1 at 3.30, 1 at 3.34 and 1 at 3.89 Å). S3 has 1 As at 2.30 Å, 1 Ta at 2.52 Å (As–S–Ta 106°) and 2 K at 3.20 and 3.32 Å. S5 has 1 S at 2.13 Å, 2 Ta at 2.50 and 2.88 Å and 4 K at 3.35 to 3.85 Å. S6 and S8 have 1 S at 2.09 to 2.11 Å, 1 Ta at 2.48 to 2.51 Å (S–S–Ta 66°) and 2 K at 3.19 to 3.38 Å. S7 has 1 S at 2.09 Å, 2 Ta at 2.50 and 2.80 Å and 2 K at 3.33 and 3.47 Å. S9 has 1 S at 2.11 Å, 2 Ta at 2.55 and 2.67 Å and 2 K at 3.57 and 3.95 Å. S10 has 1 As at 2.29 Å, 1 Ta at 2.51 Å (As–S–Ta 92°) and 2 K at 3.73 and 3.86 Å. S11 has 1 As at 2.33 Å, 1 Ta at 2.57 Å (As–S–Ta 90°) and 3 K (1 at 3.56, 1 at 3.58 and 1 at 3.74 Å). The shortest Ta–Ta distance is 3.60 Å, K–Ta 3.97 Å and K–K 3.99 Å.", "Formation energy: −0.889 eV per atom, from bcc K (space group Im-3m), bcc Ta (space group Im-3m), grey As (space group R-3m) and orthorhombic S₈ (space group Fddd).", "Magnetism: no moments survive from a start with parallel spins.", "Band gap (rVV10): 1.75 eV, indirect, from a point near k = (0, 0.6, 0) to a point near k = (0.85, 0, −0.58). The least direct gap is 1.81 eV, at a point near k = (0.73, 0.13, −0.57). Here k is in the reciprocal axes of the conventional cell."]}, "run_times": {"this_calculation": ["The learned potential PET-MAD, first guess at the structure, which DFT may not use (34 atoms): 16 s on 4 vCPUs (AMD EPYC).", "VASP, rVV10 single point, 2 runs (34 atoms): 3.2 min (9 k-points, spin-polarised, light settings) and 4.7 min (30 k-points) on 32 vCPUs (Intel Xeon).", "The learned potential PET-OMat, finite-difference Hessian to precondition DFT's relaxation (34 atoms): 21 s on 4 vCPUs (AMD EPYC).", "VASP, rVV10 relaxation (34 atoms, 9 k-points, 5 steps): 10 min on 32 vCPUs (AMD EPYC).", "VASP, rVV10 single point with band energies (34 atoms, 12 k-points, bands at 161 k-points): 21 min on 32 vCPUs (Intel Xeon).", "Together these used 21 vCPU-hours."]}}